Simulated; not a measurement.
{"formula": "CaNiGe2O6", "space_group": "P2_1/c", "property": "magnetic ground state among collinear orders", "method": {"name": "r²SCAN+U (U = 2.4 eV on Ni)", "program": "dft", "known_error": "On oxides and halides with a U in our tests, it told rightly whether a magnet has a net moment or is an antiferromagnet in 158 of 184, missed measured ordered moments by 0.3 μB on average, and gave an order to 10 of 11 that really have none. Its competing phases and elements may have used any of our builds. Put on one zero, their energies agreed within 0.13 meV per atom in nine of ten, but about one magnetic run in fifty ended in another state."}, "notes": ["The moments are spins alone, and a site's is that within a sphere whose radius is about 0.4 of its atom's shortest bond.", "A label such as O3 counts that element's sites, in the structure's order.", "In our tests on oxides of divalent Mn or Ni, the gap in r²SCAN with a U was mostly too narrow, by up to 1.8 eV."], "caution": "Some of these results are doubtful; see the notes after them.", "structure": {"cell": {"a": 10.133, "b": 8.957, "c": 5.273, "beta": 103.32}, "sites": [["Ca", "4e", 0.2317, 0.0509, 0.033], ["Ni", "4e", 0.2608, 0.6642, 0.0363], ["Ge", "4e", 0.0159, 0.149, 0.3984], ["Ge", "4e", 0.4611, 0.1505, 0.6888], ["O", "4e", 0.0889, 0.5261, 0.8555], ["O", "4e", 0.1068, 0.2436, 0.6833], ["O", "4e", 0.1468, 0.669, 0.3047], ["O", "4e", 0.3739, -0.0027, 0.7539], ["O", "4e", 0.3628, 0.6542, 0.7449], ["O", "4e", 0.3964, 0.2003, 0.3546]], "relaxed_in": "r²SCAN+U (U = 2.4 eV on Ni)", "starting_structure": "a calculated one from the Materials Project"}, "values": {"magnetic_order": "antiferromagnetic", "kind_of_order_is_decided_in_this_method": true, "net_moment_μB_per_formula_unit": 0.0, "site_moments_μB": {"Ni": [1.7, -1.7], "O3": [0.07, -0.07], "O5": [0.06, -0.06]}, "list_of_orders": [{"order": "the ground state's order (spins opposed in none of the Ni–Ni pairs at 3.05 Å, all at 5.76 Å and all at 5.98 Å)", "energy_meV_per_magnetic_atom": -2.7}, {"order": "spins opposed in none of the Ni–Ni pairs at 3.05 Å, all at 5.76 Å and none at 5.98 Å", "energy_meV_per_magnetic_atom": -1.4}, {"order": "spins opposed in none of the Ni–Ni pairs at 3.05 Å, none at 5.76 Å and all at 5.98 Å", "energy_meV_per_magnetic_atom": -1.3}, {"order": "spins opposed in half of the Ni–Ni pairs at 3.05 Å, all at 5.76 Å and all at 5.98 Å", "energy_meV_per_magnetic_atom": -0.4}, {"order": "parallel spins", "energy_meV_per_magnetic_atom": 0}, {"order": "spins opposed in all of the Ni–Ni pairs at 3.05 Å, all at 5.76 Å and none at 5.98 Å", "energy_meV_per_magnetic_atom": 0.8}]}, "ground_state": {"method": "r²SCAN+U", "program": "dft", "energy_above_hull_meV_per_atom": 22}, "notes_on_the_results": {"notes": ["By their coarse meshes of k-points, the list's energies can be several meV off.", "Started from a learned potential's guess instead, DFT relaxes the crystal into another form, with space group C2/c and 11.78 Å³ per atom, which is 16 meV per atom lower. That form is antiferromagnetic, with moments of up to 1.72 μB within atomic spheres.", "Another structure of this formula, one from the Materials Project in space group C2/c, lies 16 meV per atom below the crystal.", "Spins are parallel out to 5.27 Å, and opposed in all of the Ni–Ni pairs at 5.76 Å and in all at 5.98 Å. The spins form alternating (100) layers, 4.7 to 5.1 Å apart.", "This is the lowest state found from 14 collinear starts. The list's distances and energies, per Ni, are from rougher runs with fewer k-points, on the structure relaxed from parallel spins. With the full k-points, and relaxed only where that promised a gain, this state lies 2.7 meV per Ni below parallel spins. Relaxing this order promised next to no gain, so its structure is the one to which the parallel start relaxed. The list leaves out further states, from −0.3 up."]}}